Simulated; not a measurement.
{"formula": "Ti2NbNi", "space_group": "P4/mmm", "property": "orbital make-up of the electronic states", "method": {"name": "r²SCAN, with Löwdin's projections of the states", "program": "our DFT code", "known_error": "In our tests on 61 crystals, our DFT code and VASP agreed within 0.05 eV on a centre and 1 point on a share nine times in ten, but another choice of orbitals often changes a share by 10 to 60% of itself, and typically moves a centre by 0.1 eV, or by 0.3 for an early metal's d and 0.7 for a metal's p."}, "notes": ["Our DFT code projects the states on free atoms' orbitals, made orthogonal by Löwdin's method, and our own script averages over energy, so counts and shares are approximate.", "A shell's centre is the mean energy of the middle 80% of its filled states, over all its element's atoms, and its marks are the means around their 10% and 90% points. Its count includes its share of the bonds, so a formally empty shell has one too.", "Energies are from the Fermi level, and states are counted down to −12 eV, or −17 for Ti 3d and Nb 4d. A shell may have gaps between its marks, so its centre is a mean and needn't be a level. Weight in a distant band can pull a mark far out, and the centre too.", "Densities of states are of both spins, and are converged to about 5%, except beside narrow peaks and in dips. Those at the Fermi level are averaged over about 0.1 eV, so beside a steep edge they take in its tail.", "The rest of the states lies in shells that aren't named, such as most elements' outer s, or in no orbital, as between the atoms. Most metals' empty p shells aren't projected on, so their neighbours' counts and shares take in part of that weight."], "values": {"filled_shells": {"Ti 3d": {"electrons_per_atom": 2.9, "centre_eV": -1.78, "lower_mark_eV": -3.5, "upper_mark_eV": -0.3}, "Nb 4d": {"electrons_per_atom": 4.5, "centre_eV": -1.82, "lower_mark_eV": -3.4, "upper_mark_eV": -0.4}, "Ni 3d": {"electrons_per_atom": 8.8, "centre_eV": -2.45, "lower_mark_eV": -3.3, "upper_mark_eV": -1.2}}, "states_at_the_fermi_level_per_eV_per_atom": 1.11, "mean_states_per_eV_per_atom_in_ranges_from_the_fermi_level": {"−1.5 to 0 eV": 1.07, "−0.3 to 0 eV": 0.94, "0 to 0.3 eV": 1.14, "0 to 1.5 eV": 1.14}, "shares_at_the_fermi_level_percent": {"Ti 3d": 52, "Nb 4d": 22, "Ni 3d": 11, "the rest": 15}, "states_at_the_fermi_level_per_eV_per_atom_of_its_element": {"Ti 3d": 1.17, "Nb 4d": 0.98, "Ni 3d": 0.47}}, "structure": {"cell": {"a": 3.097, "c": 6.394}, "sites": [["Ti", "2g", 0, 0, 0.2693], ["Nb", "1c", 0.5, 0.5, 0], ["Ni", "1d", 0.5, 0.5, 0.5]], "relaxed_in": "r²SCAN", "starting_structure": "a calculated one from the Alexandria database"}, "ground_state": {"method": "r²SCAN", "program": "our DFT code", "energy_above_hull_meV_per_atom": 58, "magnetic_order": "none"}, "notes_on_the_results": {"notes": ["Within 1.5 eV of the Fermi level the density of states, per eV and atom and averaged over about 0.1 eV, is highest (1.75) at +0.60 eV. It stays above half of that from −0.18 to +0.88 eV. Within 1.5 eV of the Fermi level it is lowest (0.63) at +1.05 eV."]}, "run_times": {"this_property": ["Our DFT code, r²SCAN single point with density of states (4 atoms, 726 k-points, 4,851-point k-mesh for the density of states): 18 s on 4 vCPUs (AMD EPYC)."]}}